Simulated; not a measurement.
{"formula": "Cr3Si", "space_group": "Pm-3n", "property": "the elastic constants, and the bulk, shear and Young's moduli", "method": {"name": "small strains, starting from the crystal as relaxed in vdW-DF2", "program": "VASP 6.6.1", "run_in": "vdW-DF2", "as_run": ["VASP strained the relaxed crystal, in vdW-DF2."], "in_general": "The cell is strained slightly along each independent direction, its atoms are relaxed, and the elastic constants are read from the stresses, in the ground state's own method and magnetic order. The moduli are Hill's means for a dense polycrystal at 0 K. They say how a perfect crystal gives at first, and nothing of when it yields or breaks. Our DFT code, VASP or ABINIT gives the forces and stresses, and our own scripts fit the constants to them. Outside our DFT code they also relax the atoms, and they correct VASP's stress for its cutoff."}, "notes": ["VASP strained the relaxed crystal, in vdW-DF2."], "values": {"bulk_modulus_in_GPa": 219, "shear_modulus_in_GPa": 132, "Young's_modulus_in_GPa": 330}, "structure": {"cell": {"a": 4.584}, "sites": [["Cr", "6c", 0.25, 0, 0.5], ["Si", "2a", 0, 0, 0]], "relaxed_in": "vdW-DF2", "starting_structure": "a measured one from the Crystallography Open Database"}, "notes_on_the_results": {"notes": ["Elastic constants in GPa (atoms relaxed under strains of about 2%): C₁₁ = 422, C₁₂ = 117, C₄₄ = 120.", "A polycrystal, by Hill's mean: bulk modulus 219 GPa, shear modulus 132 GPa, Young's modulus 330 GPa, Poisson's ratio 0.25."]}, "run_times": {"this_calculation": ["The learned potential PET-OMat, finite-difference Hessian to precondition DFT's relaxation, 2 runs (8 atoms): 9 to 10 s each on 4 vCPUs (AMD EPYC).", "VASP, vdW-DF2 relaxation in a fixed cell for the elastic constants, 2 runs (8 atoms, 15×15×15 k-mesh, 3 steps): 14 to 18 min each on 16 vCPUs.", "Together these used 8.6 vCPU-hours."]}}